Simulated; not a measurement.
{"formula": "NaHf2N3", "space_group": "Cmcm", "property": "band gap", "method": {"name": "HSE06, without phonons or spin–orbit coupling, but for the values that name the coupling", "program": "dft", "known_error": "In our tests on 150 semiconductors to which it gave 1 to 4 eV, HSE06 missed the measured gap by 0.3 eV on average, and was up to about 1 eV too narrow in ionic ones."}, "notes": ["The change that spin–orbit coupling makes to the gap is from HSE06 made self-consistent with it."], "structure": {"cell": {"a": 11.217, "b": 6.988, "c": 4.432}, "sites": [["Na", "4c", 0, 0.133, 0.25], ["Hf", "8g", 0.1646, 0.6632, 0.25], ["N", "4c", 0, 0.7732, 0.25], ["N", "8g", 0.1915, 0.3588, 0.25]], "relaxed_in": "r²SCAN", "starting_structure": "a calculated one, made by putting other elements into a structure from the Materials Project or the Crystallography Open Database and relaxing it with the learned potential PET-OMat"}, "values": {"band_gap_eV": 1.62, "gap_type": "direct", "valence_top_at": "Γ", "conduction_bottom_at": "Γ", "least_direct_gap_eV": 1.62, "band_gap_with_spin_orbit_eV": 1.6, "least_direct_gap_with_spin_orbit_eV": 1.6}, "ground_state": {"method": "r²SCAN", "program": "dft", "energy_above_hull_meV_per_atom": 100, "band_gap_eV": 1.04, "band_gap_with_spin_orbit_eV": 1.03, "magnetic_order": "none"}, "notes_on_the_results": {"notes": ["The remaining notes are on the crystal's structure and ground state.", "The crystal lies 100 meV per atom above another structure of this formula, one built by analogy with a form of PrHf₂N₃, in space group P-3m1."]}, "run_times": {"this_property": ["HSE06 single point with band energies (12 atoms, 90 k-points, bands at 6 k-points): 29 s on 16 vCPUs (AMD EPYC).", "HSE06 single point (12 atoms, 36 k-points): 9 s on 16 vCPUs (AMD EPYC).", "HSE06+SOC single point (12 atoms, 36 k-points): 50 s on 16 vCPUs (AMD EPYC).", "Together these used 23 vCPU-minutes."]}}